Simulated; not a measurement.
{"formula": "Sb2Se3", "space_group": "Pnma", "property": "point defect", "of": {"defect": "Na on Sb's site", "site": ["Sb", "4c", 0.0302, 0.25, 0.1709]}, "method": {"name": "DD-RSH-CAM supercell at one k-point, with the atoms relaxed from where r²SCAN+rVV10 left them after a search in PBEsol, and corrected for its size, with r²SCAN+rVV10's changes of energy in a larger supercell of 120 atoms", "program": "VASP 6.6.1, with our DFT code for the band gap and the permittivities, and pydefect 0.10.1 for the correction", "known_error": "This sort of defect wasn't checked systematically, but donors' levels deeper than 0.1 eV were 0.4 eV from measured ones on average, and anion vacancies' 0.2 eV; those tests had no larger supercell and no relaxation in the hybrid. This method failed a later check on impurities of many sorts, though it would have passed without the cases in Ge. It missed 6 of 24 measured levels, and we allowed at most a fifth. With each missed one put at a band edge, it was off by 19% of the gap on average, and a guess of mid-gap by 28%. That leaves out 82 more, which it hadn't settled or hadn't been run for. Of the 17 in hosts other than Ge it missed 3, and was off by 14%, against that guess's 25%."}, "notes": ["This Na has no valence electron left to give once the defect's charge is −2, so at 0 the further holes are on the host's atoms. Only the nearest neighbours are listed, so longer bonds may be left out. An element's sites are numbered in the order in which the structure lists them.", "The remaining notes are on the crystal's structure and ground state.", "Without spin–orbit coupling, a narrow gap in r²SCAN+rVV10 of a compound of Sb, Te, Hg or Tl can be too wide as well as too narrow."], "values": {"host_band_gap_eV": 1.38, "stable_charges": [0, -2], "further_charges_may_be_stable": true, "transition_levels": [{"charges": "0/-2", "above_valence_band_eV": 0.47, "below_conduction_band_eV": 0.91}]}, "structure": {"cell": {"a": 12.011, "b": 3.989, "c": 11.603}, "sites": [["Sb", "4c", 0.0302, 0.25, 0.1709], ["Sb", "4c", 0.3552, 0.25, 0.9615], ["Se", "4c", 0.0531, 0.25, 0.6287], ["Se", "4c", 0.2104, 0.25, 0.306], ["Se", "4c", 0.3721, 0.25, 0.5542]], "relaxed_in": "r²SCAN+rVV10", "starting_structure": "a measured one from the Crystallography Open Database"}, "ground_state": {"method": "r²SCAN+rVV10", "program": "our DFT code", "energy_above_hull_meV_per_atom": 0, "magnetic_order": "none"}, "notes_on_the_results": {"notes": ["Charges from 0 to −2 were calculated, in a supercell of 60 atoms whose images lie 11.6 Å apart. There, at one mean-value k-point, away from Γ, VASP relaxed 37 defect structures with PBEsol, and then, with r²SCAN+rVV10, the best at each charge that the defect held. A relaxation stops, often at its first step in the second functional, once it is predicted to gain under 4 meV more in the first or 8 meV in the second, and that gain is counted. One that runs out of steps may have up to 50 meV left. The size correction (after Kumagai and Oba) uses a static permittivity of 13 to 111 by axis. Each of two sites of Sb had its own search through the charges. The numbers here are for the site Sb1, on which the defect costs least in r²SCAN+rVV10, to within 0.05 eV, at a charge of 0.", "VASP then relaxed the perfect cell and three of the defect's structures in DD-RSH-CAM, on the same lattice but without dispersion forces. The perfect cell's atoms moved by up to 0.07 Å, which gained 0.55 eV, and the defect's structures were given the same moves beforehand. The valence-band top is the perfect cell's highest level, moved by r²SCAN's step from its k-point to the true top. The gap of 1.38 eV is DD-RSH-CAM's by our DFT code on r²SCAN's structure, plus the 0.04 eV by which relaxing widened it at the cell's k-point. These values leave out spin–orbit coupling, which narrows the ground state's gap by 0.08 eV. DD-RSH-CAM's share of exact exchange falls from 100% at short range to 7% at long range, which is the inverse of the crystal's electronic permittivity, and is half way between at 0.4 Å.", "With r²SCAN+rVV10, VASP also relaxed the states that are stable or nearly so in a larger supercell, of 120 atoms whose images lie 16.7 Å apart, and corrected them likewise. That changed their energies by −0.04 eV at 0, −0.04 eV at −1 and 0.00 eV at −2. DD-RSH-CAM wasn't run in that cell, and its energies at those charges are given the same changes.", "As the Fermi level rises through the gap, the defect's charge goes from 0 to −2. (0/−2) lies 0.47 eV above the valence-band top and 0.91 eV below the conduction-band bottom. It takes more than one electron at once (negative U), and there the charge −1 lies 0.26 eV higher. No positive state was found to be stable in the gap.", "Counting from the valence-band top, the study from r²SCAN+rVV10's energies, in HSE06's gap of 1.4 eV, has (0/−2) at 0.35 eV. That puts (0/−2) 1.06 eV below HSE06's conduction-band bottom.", "At a charge of −2, it has 6 Se at 2.86 to 3.30 Å, where Sb had 5 Se at 2.61 to 3.25 Å. At a charge of 0, it has 7 Se at 2.91 to 3.39 Å, where Sb had 4 Se at 2.61 to 3.25 Å, and lies 0.6 Å off the site, and one Se atom has moved 0.9 Å off its site, and two Se have formed a bond of 2.37 Å.", "The defect's own relaxation in DD-RSH-CAM gained 0.08 eV at 0, 0.05 eV at −1 and 0.03 eV at −2.", "The following capture's numbers are only for information, and aren't settled, since one of its two states isn't counted as stable. At a charge of −1 the defect can capture a hole from the valence-band top, which frees 0.73 eV. The atoms then move, by 13.6 amu^½ Å in mass-weighted distance, and give 0.74 eV to phonons, which is more than that, so it gives off no light. Of that relaxation, 0.06 eV is the correction for the cell's size, mostly for the ions' polarisation beyond it. The motion and its forces are only those within the cell. By the forces that set off that motion, the phonons' mean energy is 3 meV, and so the Huang–Rhys factor is 220. The two states' parabolas cross 0.00 eV up, which is the classical barrier to capture without light. Any error in DD-RSH-CAM's gap passes into these energies. This capture is at the level (0/−1), 0.73 eV above the valence-band top and 0.65 eV below the conduction-band bottom. That isn't among the levels above, since the state at a charge of −1 misses being stable by 0.26 eV where it comes nearest. In that state, with one unpaired electron, it has 6 Se at 2.92 to 3.25 Å, where Sb had 5 Se at 2.61 to 3.25 Å, and lies 0.4 Å off the site.", "No run was made at a positive charge, since the search stops where PBEsol shows no level of the defect's own for more holes, so such a state isn't ruled out.", "The levels on the other site are only for information, and are from r²SCAN+rVV10's energies in the first supercell, counted from HSE06's valence-band top. On Sb2 it costs 0.18 eV more in mid-gap, and has (0/−2) at 0.30 eV.", "The functionals r²SCAN+rVV10, HSE06 and DD-RSH-CAM agree that this defect can turn negative (an acceptor level), and that it is stable at a charge of 0 and −2. A level counts here however deep it is, and needn't dope the crystal. Further charges may be stable in each. The one level that can be compared is (0/−2): r²SCAN+rVV10, HSE06 and DD-RSH-CAM put it 25%, 33% and 34% of the way up their gaps, and differ by 9% of the gap. These results aren't independent: each hybrid starts from r²SCAN+rVV10's structures and spins and tries no other charge, and r²SCAN+rVV10 takes HSE06's band edges.", "Across a series of dopants on Sb's site in this crystal, r²SCAN+rVV10, HSE06 and DD-RSH-CAM mostly agree on the trend of the levels that all three give as values. Among 8 dopants, 13 pairs of those levels have the same charges and lie at least 5% of the gap apart in some functional, and all three put 12 of these pairs in the same order. That leaves out any level that one of them doesn't settle, on which they may agree less. On whether a dopant can turn positive, negative, both or neither anywhere in the gap, they agree for 10 of the 10 whose stable charges all three give."]}, "run_times": {"this_property": ["Our DFT code, r²SCAN DFPT permittivity and Born charges with their ground state (20 atoms, 40 k-points, 240-point k-mesh for the density and further k-points of its own for the field's response): 6.2 min on 16 vCPUs (AMD EPYC).", "Our DFT code, RPA@r²SCAN dielectric matrix at one q-point with its ground state (20 atoms, 2 k-points, 2,319 empty bands, 100 eV screening cutoff): 1.7 min on 16 vCPUs (AMD EPYC).", "Our DFT code, DD-RSH-CAM single point (20 atoms, 32 k-points): 3.4 min on 32 vCPUs (AMD EPYC).", "Our DFT code, DD-RSH-CAM's screened stand-in single point with band energies (20 atoms, 32 k-points, bands at 4 k-points): 4.3 min on 32 vCPUs (AMD EPYC).", "Our DFT code, r²SCAN single point (20 atoms, 20 k-points): 16 s on 4 vCPUs (AMD EPYC).", "Our DFT code, r²SCAN single point (20 atoms, 84 k-points): 13 s on 16 vCPUs (AMD EPYC).", "Our DFT code, r²SCAN single point with band energies, 3 runs (20 atoms, 20 k-points): from 10 s (bands at 41 k-points) to 18 s (bands at 59 k-points) on 16 vCPUs (AMD EPYC), summing to 44 s.", "Our DFT code, r²SCAN single point with band energies (20 atoms, 32 k-points, bands at 4 k-points): 24 s on 4 vCPUs (AMD EPYC).", "Our DFT code, HSE06 single point with band energies (20 atoms, 32 k-points, bands at 4 k-points): 4.3 min on 32 vCPUs (AMD EPYC).", "Our DFT code, r²SCAN DFPT Γ-point phonons, permittivity and Born charges with their ground state (20 atoms, 40 k-points, 240-point k-mesh for the density and further k-points of its own for the field's response): 8.1 min on 16 vCPUs (AMD EPYC).", "Our DFT code, r²SCAN DFPT Γ-point phonons with their ground state (20 atoms, 162 k-points): 3.9 min on 16 vCPUs (AMD EPYC).", "pydefect, finite-size charge corrections, 25 runs: 2 to 5 s each on 4 vCPUs (AMD EPYC), summing to 75 s.", "Its runs, timed or not, include those on the perfect crystal, and the semilocal search for the defect's structures."]}}